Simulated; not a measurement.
{"formula": "Pb4Zr3TiO12", "space_group": "P1", "property": "second-order optical susceptibility", "method": {"name": "r²SCAN perturbation theory to third order, for the electrons at low frequency with the ions held", "program": "The DFT code, with our own scripts for the figures over directions", "known_error": "In our tests on 17 crystals with gaps over 1.5 eV in r²SCAN, a main entry was typically 15% from the one measured with infrared light and at worst 3 times it, in NaNO₂, and small entries were far rougher."}, "notes": ["The response has local fields but no excitons, and keeps r²SCAN's own gap, which is about 3.4 eV on its k-mesh, though a mesh can miss the band edges.", "d is half of χ⁽²⁾, in Voigt's notation with x along a and y in the plane of a and b. Symmetry, and Kleinman's at low frequency, gives the entries that aren't listed, and all change sign in the inverted crystal.", "A powder's d is Kurtz and Perry's root mean square over orientations, which ignores phase matching. The largest d is a size, without its sign.", "Miller's ratio is the powder's d over the cube of the mean linear susceptibility.", "Where a cation has a lone pair, as Pb, Bi and Sn can, r²SCAN can greatly overstate the polar distortion, as it did in PbTiO₃ and Sn₂P₂S₆.", "The tests that give the known error had no compound of Pb.", "The values leave out spin–orbit coupling.", "The remaining notes are on the crystal's structure and ground state.", "In a wide-gap oxide of Ti, V, Nb, Ta, Mo or W, the gap in r²SCAN is typically 0 to 15% below the measured edge of absorption, by our tests.", "With spin–orbit coupling a gap in r²SCAN is usually too narrow, so it needn't be nearer the real one than the gap without."], "values": {"powder_d_pm_per_V": 5.81, "largest_d_with_pump_and_harmonic_polarised_alike_pm_per_V": 10.0, "light_polarised_for_that_d": "at θ = 72° from z and φ = −88° from x", "d_pm_per_V": {"d22": -8.78, "d33": 4.83, "d31": -3.64, "d16": -3.05, "d32": 2.62, "d11": -1.55, "d14": -0.77, "d23": -0.43, "d12": -0.27, "d13": -0.26}, "refractive_indices_for_light_polarised": {"at θ = 72° from z and φ = −95° from x": 2.352, "at θ = 23° from z and φ = 126° from x": 2.426, "at θ = 76° from z and φ = −1° from x": 2.431}, "miller_ratio_pm_per_V": 0.053}, "structure": {"cell": {"a": 5.81, "b": 5.876, "c": 10.075, "alpha": 73.4, "beta": 90.15, "gamma": 60.12}, "sites": [["Pb", "1a", 0, 0, 0], ["Pb", "1a", 0.2376, 0.5019, 0.7444], ["Pb", "1a", 0.4798, 0.0087, 0.476], ["Pb", "1a", 0.7277, 0.5178, 0.2364], ["Zr", "1a", 0.1369, 0.6946, 0.3721], ["Zr", "1a", 0.6442, 0.6903, 0.8777], ["Zr", "1a", 0.892, 0.1885, 0.6255], ["Ti", "1a", 0.3901, 0.1994, 0.1219], ["O", "1a", 0.0122, 0.8871, 0.5159], ["O", "1a", 0.0321, 0.3847, 0.0228], ["O", "1a", 0.0361, 0.3901, 0.4848], ["O", "1a", 0.2971, 0.8864, 0.7402], ["O", "1a", 0.3059, 0.9024, 0.2602], ["O", "1a", 0.3111, 0.3876, 0.2541], ["O", "1a", 0.5038, 0.9061, 0.0148], ["O", "1a", 0.5144, 0.39, 0.5116], ["O", "1a", 0.5263, 0.3901, -0.0004], ["O", "1a", 0.7748, 0.9036, 0.2382], ["O", "1a", 0.8227, 0.8853, 0.7706], ["O", "1a", 0.82, 0.3858, 0.7708]], "relaxed_in": "r²SCAN", "starting_structure": "a calculated one from the Materials Project"}, "ground_state": {"method": "r²SCAN", "program": "dft", "energy_above_hull_meV_per_atom": 35, "magnetic_order": "none"}, "run_times": {"this_property": ["r²SCAN DFPT Raman tensors and χ⁽²⁾ with their ground state (20 atoms, 18 k-points, 48-point k-mesh for the density and further k-points of its own for the field's response): 7.6 min on 16 vCPUs (AMD EPYC)."]}}